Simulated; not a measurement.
{"material": "amorphous LaYO₃ on GaN", "family": "amorphous insulators on GaN and silicon carbide", "design": {"channel": "GaN", "host": "Y", "guest": "La", "share": 0.5, "nitrogen": 0}, "what": "one periodic stack of amorphous LaYO₃ and GaN(0001), with two interfaces", "formula": "Ga120La20Y20H18N120O69", "method": "Quenched from the melt with the learned potential PET-MAD, and partly relaxed in r²SCAN with the channel's inner planes held. The barriers use this stack's line-up, HSE06 edges for the channel, and dielectric-dependent PBE0 edges for the vibrating glass. The channel is two mirrored halves, whose backs are capped with hydrogen and face each other across a gap.", "check_against_measurements": {"summary": "Barriers for holes were compared with 18 photoemission values from three groups, mostly of simple oxides on GaN. A change of insulator within one group's values was 0.63 eV off, against 1.03 eV for predicting no change, but among the metal oxides alone it was hardly better than predicting no change. Barriers for electrons failed the same check (1.6 eV off, no better than no change), and oxynitrides, the interface's own dipole and the other properties are unchecked.", "properties": {"barrier for holes": {"bar": "missed, with an error in a change of 0.63 eV, where 0.5 was allowed and predicting no change gives 1.03", "least_change_taken_as_resolved": "0.65 eV"}}, "failed": {"barrier for electrons": "an error in a change of 1.63 eV, against a bar of 0.50 and 1.60 for predicting no change"}}, "caveats": ["The hybrid's gaps of these glasses can miss those of real films by about 2 eV either way. Silica's is 9.9 eV against a measured 8.9 (Afanas'ev and Stesmans, 2000), and MgO's barriers on GaN are 2.3 eV for holes and 0.1 for electrons, against a measured 1.2 and 2.8 (Supardan and colleagues, 2019)."], "caution": "Some of these results are doubtful; see the notes after them.", "against_photoemission": "This very pair wasn't compared. In the check's La₂O₃ on GaN, the barrier for holes is 0.97 eV below one group's measured value. This design may miss by another amount.", "quench_ps": 13.8, "barriers_ev": {"electrons": 1.569, "holes": 0.663}, "r2scan_gap_at_one_k_point_ev": 2.166, "largest_force_left_ev_angstrom": 0.373, "structure_from_learned_potential": {"lattice_angstrom": [[9.567, 5.524, 0.0], [-9.567, 5.524, 0.0], [0.0, 0.0, 48.301]], "sites_fractional": [["Ga", 0.9981, 0.4973, 0.5733], ["Ga", 0.1635, 0.8332, 0.5725], ["Ga", 0.9973, 0.9996, 0.5808], ["Ga", 0.1664, 0.3355, 0.5855], ["Ga", 0.3383, 0.665, 0.5826], ["Ga", 0.325, 0.1613, 0.5811], ["Ga", 0.501, 0.4922, 0.5832], ["Ga", 0.6682, 0.8334, 0.5842], ["Ga", 0.4999, 0.0004, 0.5832], ["Ga", 0.6701, 0.3297, 0.5818], ["Ga", 0.8315, 0.666, 0.5834], ["Ga", 0.8343, 0.1624, 0.58], ["N", 0.1685, 0.6658, 0.5683], ["N", 0.3329, 0.9982, 0.5673], ["N", 0.1632, 0.1697, 0.5682], ["N", 0.3344, 0.4973, 0.5695], ["N", 0.5008, 0.8338, 0.5691], ["N", 0.4994, 0.3262, 0.5685], ["N", 0.6647, 0.6635, 0.5694], ["N", 0.8303, 0.9936, 0.5669], ["N", 0.6658, 0.1631, 0.5678], ["N", 0.8327, 0.501, 0.5677], ["N", 0.9957, 0.8296, 0.5669], ["N", 0.0033, 0.3339, 0.5675], ["Ga", 0.169, 0.6664, 0.5255], ["Ga", 0.3365, 0.0028, 0.5263], ["Ga", 0.1661, 0.1677, 0.5278], ["Ga", 0.3335, 0.4986, 0.5284], ["Ga", 0.5015, 0.8341, 0.5283], ["Ga", 0.5, 0.3331, 0.5278], ["Ga", 0.6656, 0.6666, 0.5284], ["Ga", 0.832, 0.998, 0.5272], ["Ga", 0.6664, 0.1661, 0.5275], ["Ga", 0.8307, 0.5002, 0.5265], ["Ga", 0.9966, 0.8329, 0.5262], ["Ga", 0.001, 0.3307, 0.5265], ["N", 0.0, 0.5, 0.5139], ["N", 0.1667, 0.8333, 0.5139], ["N", 0.0, 0.0, 0.5139], ["N", 0.1667, 0.3333, 0.5139], ["N", 0.3333, 0.6667, 0.5139], ["N", 0.3333, 0.1667, 0.5139], ["N", 0.5, 0.5, 0.5139], ["N", 0.6667, 0.8333, 0.5139], ["N", 0.5, 0.0, 0.5139], ["N", 0.6667, 0.3333, 0.5139], ["N", 0.8333, 0.6667, 0.5139], ["N", 0.8333, 0.1667, 0.5139], ["Ga", 0.0, 0.5, 0.4733], ["Ga", 0.1667, 0.8333, 0.4733], ["Ga", 0.0, 0.0, 0.4733], ["Ga", 0.1667, 0.3333, 0.4733], ["Ga", 0.3333, 0.6667, 0.4733], ["Ga", 0.3333, 0.1667, 0.4733], ["Ga", 0.5, 0.5, 0.4733], ["Ga", 0.6667, 0.8333, 0.4733], ["Ga", 0.5, 0.0, 0.4733], ["Ga", 0.6667, 0.3333, 0.4733], ["Ga", 0.8333, 0.6667, 0.4733], ["Ga", 0.8333, 0.1667, 0.4733], ["N", 0.1667, 0.6667, 0.4601], ["N", 0.3333, 1.0, 0.4601], ["N", 0.1667, 0.1667, 0.4601], ["N", 0.3333, 0.5, 0.4601], ["N", 0.5, 0.8333, 0.4601], ["N", 0.5, 0.3333, 0.4601], ["N", 0.6667, 0.6667, 0.4601], ["N", 0.8333, 1.0, 0.4601], ["N", 0.6667, 0.1667, 0.4601], ["N", 0.8333, 0.5, 0.4601], ["N", 0.0, 0.8333, 0.4601], ["N", 1.0, 0.3333, 0.4601], ["Ga", 0.1667, 0.6667, 0.4196], ["Ga", 0.3333, 1.0, 0.4196], ["Ga", 0.1667, 0.1667, 0.4196], ["Ga", 0.3333, 0.5, 0.4196], ["Ga", 0.5, 0.8333, 0.4196], ["Ga", 0.5, 0.3333, 0.4196], ["Ga", 0.6667, 0.6667, 0.4196], ["Ga", 0.8333, 1.0, 0.4196], ["Ga", 0.6667, 0.1667, 0.4196], ["Ga", 0.8333, 0.5, 0.4196], ["Ga", 0.0, 0.8333, 0.4196], ["Ga", 1.0, 0.3333, 0.4196], ["N", 0.0, 0.5, 0.4063], ["N", 0.1667, 0.8333, 0.4063], ["N", 0.0, 0.0, 0.4063], ["N", 0.1667, 0.3333, 0.4063], ["N", 0.3333, 0.6667, 0.4063], ["N", 0.3333, 0.1667, 0.4063], ["N", 0.5, 0.5, 0.4063], ["N", 0.6667, 0.8333, 0.4063], ["N", 0.5, 0.0, 0.4063], ["N", 0.6667, 0.3333, 0.4063], ["N", 0.8333, 0.6667, 0.4063], ["N", 0.8333, 0.1667, 0.4063], ["Ga", 0.0, 0.5, 0.3658], ["Ga", 0.1667, 0.8333, 0.3658], ["Ga", 0.0, 0.0, 0.3658], ["Ga", 0.1667, 0.3333, 0.3658], ["Ga", 0.3333, 0.6667, 0.3658], ["Ga", 0.3333, 0.1667, 0.3658], ["Ga", 0.5, 0.5, 0.3658], ["Ga", 0.6667, 0.8333, 0.3658], ["Ga", 0.5, 0.0, 0.3658], ["Ga", 0.6667, 0.3333, 0.3658], ["Ga", 0.8333, 0.6667, 0.3658], ["Ga", 0.8333, 0.1667, 0.3658], ["N", 0.1667, 0.6667, 0.3526], ["N", 0.3333, 1.0, 0.3526], ["N", 0.1667, 0.1667, 0.3526], ["N", 0.3333, 0.5, 0.3526], ["N", 0.5, 0.8333, 0.3526], ["N", 0.5, 0.3333, 0.3526], ["N", 0.6667, 0.6667, 0.3526], ["N", 0.8333, 1.0, 0.3526], ["N", 0.6667, 0.1667, 0.3526], ["N", 0.8333, 0.5, 0.3526], ["N", 0.0, 0.8333, 0.3526], ["N", 1.0, 0.3333, 0.3526], ["H", 0.3333, 1.0, 0.3314], ["H", 0.1667, 0.1667, 0.3314], ["H", 0.3333, 0.5, 0.3314], ["H", 0.5, 0.8333, 0.3314], ["H", 0.6667, 0.6667, 0.3314], ["H", 0.6667, 0.1667, 0.3314], ["H", 0.8333, 0.5, 0.3314], ["H", 0.0, 0.8333, 0.3314], ["H", 1.0, 0.3333, 0.3314], ["Ga", 0.001, 0.5021, 0.0083], ["Ga", 0.1691, 0.8355, 0.9991], ["Ga", 0.998, 0.996, 0.9962], ["Ga", 0.1676, 0.3296, 0.9966], ["Ga", 0.3295, 0.6599, 0.0001], ["Ga", 0.3324, 0.1686, 0.9946], ["Ga", 0.5058, 0.5025, 0.9993], ["Ga", 0.6615, 0.8347, 0.9973], ["Ga", 0.5035, 0.0057, 0.9997], ["Ga", 0.6747, 0.3334, 0.9996], ["Ga", 0.837, 0.6691, 0.9988], ["Ga", 0.8336, 0.164, 0.0086], ["N", 0.1679, 0.6674, 0.0146], ["N", 0.3352, 0.0056, 0.0118], ["N", 0.1649, 0.1638, 0.0111], ["N", 0.3331, 0.494, 0.0126], ["N", 0.4951, 0.8324, 0.0125], ["N", 0.5038, 0.3321, 0.0113], ["N", 0.6701, 0.6714, 0.0124], ["N", 0.8327, 0.9966, 0.0129], ["N", 0.6695, 0.1681, 0.015], ["N", 0.8342, 0.5019, 0.0143], ["N", 0.0021, 0.835, 0.0126], ["N", 0.0029, 0.3337, 0.0129], ["Ga", 0.1696, 0.6698, 0.0549], ["Ga", 0.3335, 0.0019, 0.0526], ["Ga", 0.167, 0.1655, 0.052], ["Ga", 0.3336, 0.4988, 0.0531], ["Ga", 0.5, 0.8335, 0.0531], ["Ga", 0.4989, 0.3322, 0.0524], ["Ga", 0.6669, 0.6673, 0.053], ["Ga", 0.8335, 0.9959, 0.0541], ["Ga", 0.6646, 0.1666, 0.0552], ["Ga", 0.831, 0.5006, 0.0548], ["Ga", 0.0005, 0.8339, 0.0529], ["Ga", 0.0028, 0.3335, 0.0553], ["N", 0.0, 0.5, 0.067], ["N", 0.1667, 0.8333, 0.067], ["N", 0.0, 0.0, 0.067], ["N", 0.1667, 0.3333, 0.067], ["N", 0.3333, 0.6667, 0.067], ["N", 0.3333, 0.1667, 0.067], ["N", 0.5, 0.5, 0.067], ["N", 0.6667, 0.8333, 0.067], ["N", 0.5, 0.0, 0.067], ["N", 0.6667, 0.3333, 0.067], ["N", 0.8333, 0.6667, 0.067], ["N", 0.8333, 0.1667, 0.067], ["Ga", 0.0, 0.5, 0.1075], ["Ga", 0.1667, 0.8333, 0.1075], ["Ga", 0.0, 0.0, 0.1075], ["Ga", 0.1667, 0.3333, 0.1075], ["Ga", 0.3333, 0.6667, 0.1075], ["Ga", 0.3333, 0.1667, 0.1075], ["Ga", 0.5, 0.5, 0.1075], ["Ga", 0.6667, 0.8333, 0.1075], ["Ga", 0.5, 0.0, 0.1075], ["Ga", 0.6667, 0.3333, 0.1075], ["Ga", 0.8333, 0.6667, 0.1075], ["Ga", 0.8333, 0.1667, 0.1075], ["N", 0.1667, 0.6667, 0.1208], ["N", 0.3333, 1.0, 0.1208], ["N", 0.1667, 0.1667, 0.1208], ["N", 0.3333, 0.5, 0.1208], ["N", 0.5, 0.8333, 0.1208], ["N", 0.5, 0.3333, 0.1208], ["N", 0.6667, 0.6667, 0.1208], ["N", 0.8333, 1.0, 0.1208], ["N", 0.6667, 0.1667, 0.1208], ["N", 0.8333, 0.5, 0.1208], ["N", 0.0, 0.8333, 0.1208], ["N", 1.0, 0.3333, 0.1208], ["Ga", 0.1667, 0.6667, 0.1613], ["Ga", 0.3333, 1.0, 0.1613], ["Ga", 0.1667, 0.1667, 0.1613], ["Ga", 0.3333, 0.5, 0.1613], ["Ga", 0.5, 0.8333, 0.1613], ["Ga", 0.5, 0.3333, 0.1613], ["Ga", 0.6667, 0.6667, 0.1613], ["Ga", 0.8333, 1.0, 0.1613], ["Ga", 0.6667, 0.1667, 0.1613], ["Ga", 0.8333, 0.5, 0.1613], ["Ga", 0.0, 0.8333, 0.1613], ["Ga", 1.0, 0.3333, 0.1613], ["N", 0.0, 0.5, 0.1746], ["N", 0.1667, 0.8333, 0.1746], ["N", 0.0, 0.0, 0.1746], ["N", 0.1667, 0.3333, 0.1746], ["N", 0.3333, 0.6667, 0.1746], ["N", 0.3333, 0.1667, 0.1746], ["N", 0.5, 0.5, 0.1746], ["N", 0.6667, 0.8333, 0.1746], ["N", 0.5, 0.0, 0.1746], ["N", 0.6667, 0.3333, 0.1746], ["N", 0.8333, 0.6667, 0.1746], ["N", 0.8333, 0.1667, 0.1746], ["Ga", 0.0, 0.5, 0.2151], ["Ga", 0.1667, 0.8333, 0.2151], ["Ga", 0.0, 0.0, 0.2151], ["Ga", 0.1667, 0.3333, 0.2151], ["Ga", 0.3333, 0.6667, 0.2151], ["Ga", 0.3333, 0.1667, 0.2151], ["Ga", 0.5, 0.5, 0.2151], ["Ga", 0.6667, 0.8333, 0.2151], ["Ga", 0.5, 0.0, 0.2151], ["Ga", 0.6667, 0.3333, 0.2151], ["Ga", 0.8333, 0.6667, 0.2151], ["Ga", 0.8333, 0.1667, 0.2151], ["N", 0.1667, 0.6667, 0.2283], ["N", 0.3333, 1.0, 0.2283], ["N", 0.1667, 0.1667, 0.2283], ["N", 0.3333, 0.5, 0.2283], ["N", 0.5, 0.8333, 0.2283], ["N", 0.5, 0.3333, 0.2283], ["N", 0.6667, 0.6667, 0.2283], ["N", 0.8333, 1.0, 0.2283], ["N", 0.6667, 0.1667, 0.2283], ["N", 0.8333, 0.5, 0.2283], ["N", 0.0, 0.8333, 0.2283], ["N", 1.0, 0.3333, 0.2283], ["H", 0.3333, 1.0, 0.2495], ["H", 0.1667, 0.1667, 0.2495], ["H", 0.3333, 0.5, 0.2495], ["H", 0.5, 0.8333, 0.2495], ["H", 0.6667, 0.6667, 0.2495], ["H", 0.6667, 0.1667, 0.2495], ["H", 0.8333, 0.5, 0.2495], ["H", 0.0, 0.8333, 0.2495], ["H", 1.0, 0.3333, 0.2495], ["Y", 0.3069, 0.8198, 0.6435], ["La", 0.717, 0.2917, 0.7939], ["O", 0.3331, 0.0594, 0.8597], ["O", 0.5406, 0.0421, 0.9627], ["O", 0.2098, 0.7793, 0.9049], ["O", 0.6712, 0.8309, 0.6226], ["La", 0.3974, 0.547, 0.7822], ["O", 0.246, 0.7814, 0.7259], ["O", 0.6496, 0.8457, 0.9601], ["O", 0.4691, 0.1127, 0.7888], ["La", 0.7315, 0.597, 0.7468], ["O", 0.6918, 0.3364, 0.6195], ["O", 0.8421, 0.6654, 0.6212], ["La", 0.526, 0.9971, 0.7498], ["O", 0.8969, 0.8304, 0.7485], ["Y", 0.5513, 0.3424, 0.9392], ["O", 0.3398, 0.2366, 0.6752], ["O", 0.3119, 0.5052, 0.6839], ["O", 0.6236, 0.682, 0.7987], ["La", 0.7109, 0.0847, 0.6486], ["Y", 0.4907, 0.2776, 0.6402], ["O", 0.6941, 0.7159, 0.6818], ["Y", 0.55, 0.1381, 0.8696], ["Y", 0.3351, 0.2068, 0.779], ["La", 0.4773, 0.2758, 0.713], ["O", 0.2421, 0.3367, 0.9016], ["O", 0.7545, 0.5193, 0.7893], ["La", 0.1006, 0.8809, 0.7207], ["O", 0.1389, 0.7807, 0.8361], ["O", 0.6624, 0.8372, 0.8586], ["O", 0.6398, 0.3327, 0.6783], ["O", 0.0929, 0.7246, 0.7815], ["O", 0.0649, 0.4374, 0.7091], ["Y", 0.1509, 0.6126, 0.8156], ["O", 0.0447, 0.9136, 0.678], ["O", 0.4418, 0.8091, 0.6717], ["O", 0.8969, 0.5648, 0.726], ["O", 0.713, 0.333, 0.9627], ["La", 0.7309, 0.732, 0.9323], ["O", 0.9755, 0.9872, 0.9588], ["O", 0.6435, 0.2722, 0.9058], ["O", 0.7097, 0.068, 0.7839], ["O", 0.0406, 0.2316, 0.8461], ["La", 0.391, 0.8415, 0.9383], ["La", 0.8397, 0.5089, 0.6534], ["O", 0.4706, 0.4248, 0.7479], ["La", 0.7319, 0.1571, 0.9317], ["O", 0.5549, 0.7996, 0.7386], ["La", 0.9708, 0.8131, 0.8051], ["Y", 0.3725, 0.6931, 0.7115], ["O", 0.2974, 0.6272, 0.963], ["O", 0.8903, 0.3316, 0.664], ["O", 0.2628, 0.5447, 0.747], ["Y", 0.3393, 0.9492, 0.8182], ["Y", 0.8855, 0.0229, 0.8649], ["O", 0.335, 0.1948, 0.9562], ["La", 0.1797, 0.3278, 0.7247], ["La", 0.087, 0.3995, 0.8822], ["O", 0.6614, 0.0601, 0.7098], ["Y", 0.1182, 0.4581, 0.6588], ["O", 0.2436, 0.5806, 0.8537], ["La", 0.7804, 0.9313, 0.7146], ["La", 0.9698, 0.1779, 0.7879], ["O", 0.858, 0.1586, 0.6162], ["La", 0.4976, 0.6336, 0.6503], ["Y", 0.08, 0.5823, 0.748], ["O", 0.0932, 0.6347, 0.6523], ["O", 0.8478, 0.665, 0.8464], ["Y", 0.8523, 0.8384, 0.6489], ["O", 0.8485, 0.656, 0.9614], ["O", 0.9876, 0.4135, 0.7892], ["O", 0.5028, 0.4648, 0.6212], ["O", 0.3309, 0.6676, 0.6206], ["O", 0.1804, 0.813, 0.9624], ["O", 0.5551, 0.9864, 0.9004], ["Y", 0.7844, 0.5022, 0.8839], ["O", 0.1966, 0.2948, 0.7734], ["O", 0.443, 0.6802, 0.9114], ["Y", 0.1046, 0.1442, 0.9294], ["O", 0.9488, 0.166, 0.7366], ["O", 0.8671, 0.0287, 0.6707], ["O", 0.9169, 0.1501, 0.9048], ["O", 0.4823, 0.0042, 0.6213], ["Y", 0.4563, 0.7811, 0.873], ["Y", 0.6397, 0.881, 0.8135], ["O", 0.6715, 0.3474, 0.8453], ["O", 0.189, 0.0483, 0.8092], ["O", 0.148, 0.3194, 0.9586], ["O", 0.6501, 0.264, 0.7458], ["O", 0.6284, 0.5156, 0.9088], ["O", 0.2837, 0.0999, 0.7374], ["O", 0.1633, 0.3467, 0.6237], ["O", 0.4173, 0.3725, 0.8156], ["O", 0.5225, 0.5126, 0.9609], ["O", 0.3022, 0.1379, 0.6187], ["La", 0.2468, 0.2122, 0.8499], ["O", 0.9462, 0.472, 0.9055], ["Y", 0.3455, 0.4954, 0.9369], ["Y", 0.021, 0.6598, 0.9347], ["Y", 0.6483, 0.532, 0.8255], ["O", 0.9217, 0.7238, 0.9047], ["O", 0.3732, 0.7533, 0.8022], ["O", 0.528, 0.9767, 0.8398], ["Y", 0.1062, 0.8463, 0.8767], ["La", 0.1303, 0.1423, 0.649], ["La", 0.8254, 0.2969, 0.7118], ["O", 0.0017, 0.9775, 0.6176], ["O", 0.8731, 0.9739, 0.8174], ["O", 0.0708, 0.0257, 0.8813]]}, "structure_after_r2scan": {"lattice_angstrom": [[9.567, 5.524, 0.0], [-9.567, 5.524, 0.0], [0.0, 0.0, 48.301]], "sites_fractional": [["Ga", 0.9965, 0.4975, 0.5744], ["Ga", 0.1625, 0.834, 0.5731], ["Ga", 0.9963, 0.0005, 0.5816], ["Ga", 0.1661, 0.3392, 0.5856], ["Ga", 0.3374, 0.6668, 0.5825], ["Ga", 0.3242, 0.1621, 0.5815], ["Ga", 0.4998, 0.4938, 0.5819], ["Ga", 0.6671, 0.8322, 0.5844], ["Ga", 0.5015, 0.0037, 0.5829], ["Ga", 0.67, 0.3324, 0.582], ["Ga", 0.8322, 0.6686, 0.5831], ["Ga", 0.8318, 0.1612, 0.582], ["N", 0.1671, 0.6663, 0.5681], ["N", 0.3322, 0.9991, 0.5674], ["N", 0.1624, 0.1712, 0.5686], ["N", 0.3332, 0.4995, 0.5689], ["N", 0.5008, 0.8355, 0.5691], ["N", 0.4983, 0.3263, 0.5681], ["N", 0.6649, 0.6641, 0.5686], ["N", 0.8295, 0.9947, 0.5675], ["N", 0.6672, 0.1662, 0.5679], ["N", 0.8328, 0.5028, 0.5675], ["N", 0.9964, 0.833, 0.5669], ["N", 0.0, 0.3328, 0.5681], ["Ga", 0.1686, 0.6663, 0.5261], ["Ga", 0.3362, 0.0027, 0.5267], ["Ga", 0.1659, 0.1679, 0.5283], ["Ga", 0.3331, 0.4989, 0.5284], ["Ga", 0.5017, 0.8345, 0.5285], ["Ga", 0.4999, 0.3327, 0.5279], ["Ga", 0.6658, 0.667, 0.5284], ["Ga", 0.8319, 0.9985, 0.5278], ["Ga", 0.6669, 0.1666, 0.5279], ["Ga", 0.8309, 0.5004, 0.5268], ["Ga", 0.9967, 0.8335, 0.5265], ["Ga", 0.0003, 0.3304, 0.5273], ["N", 0.0, 0.5, 0.5139], ["N", 0.1667, 0.8333, 0.5139], ["N", 0.0, 0.0, 0.5139], ["N", 0.1667, 0.3333, 0.5139], ["N", 0.3333, 0.6667, 0.5139], ["N", 0.3333, 0.1667, 0.5139], ["N", 0.5, 0.5, 0.5139], ["N", 0.6667, 0.8333, 0.5139], ["N", 0.5, 0.0, 0.5139], ["N", 0.6667, 0.3333, 0.5139], ["N", 0.8333, 0.6667, 0.5139], ["N", 0.8333, 0.1667, 0.5139], ["Ga", 0.0, 0.5, 0.4733], ["Ga", 0.1667, 0.8333, 0.4733], ["Ga", 0.0, 0.0, 0.4733], ["Ga", 0.1667, 0.3333, 0.4733], ["Ga", 0.3333, 0.6667, 0.4733], ["Ga", 0.3333, 0.1667, 0.4733], ["Ga", 0.5, 0.5, 0.4733], ["Ga", 0.6667, 0.8333, 0.4733], ["Ga", 0.5, 0.0, 0.4733], ["Ga", 0.6667, 0.3333, 0.4733], ["Ga", 0.8333, 0.6667, 0.4733], ["Ga", 0.8333, 0.1667, 0.4733], ["N", 0.1667, 0.6667, 0.4601], ["N", 0.3333, 1.0, 0.4601], ["N", 0.1667, 0.1667, 0.4601], ["N", 0.3333, 0.5, 0.4601], ["N", 0.5, 0.8333, 0.4601], ["N", 0.5, 0.3333, 0.4601], ["N", 0.6667, 0.6667, 0.4601], ["N", 0.8333, 1.0, 0.4601], ["N", 0.6667, 0.1667, 0.4601], ["N", 0.8333, 0.5, 0.4601], ["N", 0.0, 0.8333, 0.4601], ["N", 1.0, 0.3333, 0.4601], ["Ga", 0.1667, 0.6667, 0.4196], ["Ga", 0.3333, 1.0, 0.4196], ["Ga", 0.1667, 0.1667, 0.4196], ["Ga", 0.3333, 0.5, 0.4196], ["Ga", 0.5, 0.8333, 0.4196], ["Ga", 0.5, 0.3333, 0.4196], ["Ga", 0.6667, 0.6667, 0.4196], ["Ga", 0.8333, 1.0, 0.4196], ["Ga", 0.6667, 0.1667, 0.4196], ["Ga", 0.8333, 0.5, 0.4196], ["Ga", 0.0, 0.8333, 0.4196], ["Ga", 1.0, 0.3333, 0.4196], ["N", 0.0, 0.5, 0.4063], ["N", 0.1667, 0.8333, 0.4063], ["N", 0.0, 0.0, 0.4063], ["N", 0.1667, 0.3333, 0.4063], ["N", 0.3333, 0.6667, 0.4063], ["N", 0.3333, 0.1667, 0.4063], ["N", 0.5, 0.5, 0.4063], ["N", 0.6667, 0.8333, 0.4063], ["N", 0.5, 0.0, 0.4063], ["N", 0.6667, 0.3333, 0.4063], ["N", 0.8333, 0.6667, 0.4063], ["N", 0.8333, 0.1667, 0.4063], ["Ga", 0.0, 0.5, 0.3658], ["Ga", 0.1667, 0.8333, 0.3658], ["Ga", 0.0, 0.0, 0.3658], ["Ga", 0.1667, 0.3333, 0.3658], ["Ga", 0.3333, 0.6667, 0.3658], ["Ga", 0.3333, 0.1667, 0.3658], ["Ga", 0.5, 0.5, 0.3658], ["Ga", 0.6667, 0.8333, 0.3658], ["Ga", 0.5, 0.0, 0.3658], ["Ga", 0.6667, 0.3333, 0.3658], ["Ga", 0.8333, 0.6667, 0.3658], ["Ga", 0.8333, 0.1667, 0.3658], ["N", 0.1667, 0.6667, 0.3526], ["N", 0.3333, 1.0, 0.3526], ["N", 0.1667, 0.1667, 0.3526], ["N", 0.3333, 0.5, 0.3526], ["N", 0.5, 0.8333, 0.3526], ["N", 0.5, 0.3333, 0.3526], ["N", 0.6667, 0.6667, 0.3526], ["N", 0.8333, 1.0, 0.3526], ["N", 0.6667, 0.1667, 0.3526], ["N", 0.8333, 0.5, 0.3526], ["N", 0.0, 0.8333, 0.3526], ["N", 1.0, 0.3333, 0.3526], ["H", 0.3333, 1.0, 0.3314], ["H", 0.1667, 0.1667, 0.3314], ["H", 0.3333, 0.5, 0.3314], ["H", 0.5, 0.8333, 0.3314], ["H", 0.6667, 0.6667, 0.3314], ["H", 0.6667, 0.1667, 0.3314], ["H", 0.8333, 0.5, 0.3314], ["H", 0.0, 0.8333, 0.3314], ["H", 1.0, 0.3333, 0.3314], ["Ga", 0.002, 0.5035, 0.0077], ["Ga", 0.1676, 0.8351, 0.9992], ["Ga", 0.0006, 0.9988, 0.996], ["Ga", 0.1695, 0.3315, 0.9962], ["Ga", 0.3325, 0.6631, 0.9992], ["Ga", 0.335, 0.1716, 0.995], ["Ga", 0.5051, 0.5055, 0.9994], ["Ga", 0.6627, 0.8394, 0.9975], ["Ga", 0.4997, 0.003, 0.9991], ["Ga", 0.6751, 0.3338, 0.0], ["Ga", 0.8356, 0.6694, 0.9993], ["Ga", 0.8338, 0.165, 0.008], ["N", 0.1697, 0.6682, 0.0143], ["N", 0.3336, 0.0054, 0.0119], ["N", 0.1666, 0.1663, 0.0111], ["N", 0.3328, 0.4962, 0.0126], ["N", 0.4962, 0.8339, 0.0128], ["N", 0.5058, 0.3357, 0.0117], ["N", 0.6702, 0.6744, 0.0125], ["N", 0.8353, 0.9991, 0.013], ["N", 0.6677, 0.1659, 0.0146], ["N", 0.8351, 0.5028, 0.0145], ["N", 0.0015, 0.8356, 0.0126], ["N", 0.0036, 0.3346, 0.0127], ["Ga", 0.17, 0.6698, 0.0545], ["Ga", 0.3332, 0.0019, 0.0525], ["Ga", 0.1671, 0.166, 0.0518], ["Ga", 0.3334, 0.4992, 0.0529], ["Ga", 0.4998, 0.8335, 0.053], ["Ga", 0.4992, 0.3329, 0.0524], ["Ga", 0.6668, 0.6678, 0.0529], ["Ga", 0.8338, 0.9963, 0.0538], ["Ga", 0.6642, 0.1661, 0.0548], ["Ga", 0.8314, 0.5008, 0.0547], ["Ga", 0.0004, 0.8342, 0.0528], ["Ga", 0.003, 0.3337, 0.0549], ["N", 0.0, 0.5, 0.067], ["N", 0.1667, 0.8333, 0.067], ["N", 0.0, 0.0, 0.067], ["N", 0.1667, 0.3333, 0.067], ["N", 0.3333, 0.6667, 0.067], ["N", 0.3333, 0.1667, 0.067], ["N", 0.5, 0.5, 0.067], ["N", 0.6667, 0.8333, 0.067], ["N", 0.5, 0.0, 0.067], ["N", 0.6667, 0.3333, 0.067], ["N", 0.8333, 0.6667, 0.067], ["N", 0.8333, 0.1667, 0.067], ["Ga", 0.0, 0.5, 0.1075], ["Ga", 0.1667, 0.8333, 0.1075], ["Ga", 0.0, 0.0, 0.1075], ["Ga", 0.1667, 0.3333, 0.1075], ["Ga", 0.3333, 0.6667, 0.1075], ["Ga", 0.3333, 0.1667, 0.1075], ["Ga", 0.5, 0.5, 0.1075], ["Ga", 0.6667, 0.8333, 0.1075], ["Ga", 0.5, 0.0, 0.1075], ["Ga", 0.6667, 0.3333, 0.1075], ["Ga", 0.8333, 0.6667, 0.1075], ["Ga", 0.8333, 0.1667, 0.1075], ["N", 0.1667, 0.6667, 0.1208], ["N", 0.3333, 1.0, 0.1208], ["N", 0.1667, 0.1667, 0.1208], ["N", 0.3333, 0.5, 0.1208], ["N", 0.5, 0.8333, 0.1208], ["N", 0.5, 0.3333, 0.1208], ["N", 0.6667, 0.6667, 0.1208], ["N", 0.8333, 1.0, 0.1208], ["N", 0.6667, 0.1667, 0.1208], ["N", 0.8333, 0.5, 0.1208], ["N", 0.0, 0.8333, 0.1208], ["N", 1.0, 0.3333, 0.1208], ["Ga", 0.1667, 0.6667, 0.1613], ["Ga", 0.3333, 1.0, 0.1613], ["Ga", 0.1667, 0.1667, 0.1613], ["Ga", 0.3333, 0.5, 0.1613], ["Ga", 0.5, 0.8333, 0.1613], ["Ga", 0.5, 0.3333, 0.1613], ["Ga", 0.6667, 0.6667, 0.1613], ["Ga", 0.8333, 1.0, 0.1613], ["Ga", 0.6667, 0.1667, 0.1613], ["Ga", 0.8333, 0.5, 0.1613], ["Ga", 0.0, 0.8333, 0.1613], ["Ga", 1.0, 0.3333, 0.1613], ["N", 0.0, 0.5, 0.1746], ["N", 0.1667, 0.8333, 0.1746], ["N", 0.0, 0.0, 0.1746], ["N", 0.1667, 0.3333, 0.1746], ["N", 0.3333, 0.6667, 0.1746], ["N", 0.3333, 0.1667, 0.1746], ["N", 0.5, 0.5, 0.1746], ["N", 0.6667, 0.8333, 0.1746], ["N", 0.5, 0.0, 0.1746], ["N", 0.6667, 0.3333, 0.1746], ["N", 0.8333, 0.6667, 0.1746], ["N", 0.8333, 0.1667, 0.1746], ["Ga", 0.0, 0.5, 0.2151], ["Ga", 0.1667, 0.8333, 0.2151], ["Ga", 0.0, 0.0, 0.2151], ["Ga", 0.1667, 0.3333, 0.2151], ["Ga", 0.3333, 0.6667, 0.2151], ["Ga", 0.3333, 0.1667, 0.2151], ["Ga", 0.5, 0.5, 0.2151], ["Ga", 0.6667, 0.8333, 0.2151], ["Ga", 0.5, 0.0, 0.2151], ["Ga", 0.6667, 0.3333, 0.2151], ["Ga", 0.8333, 0.6667, 0.2151], ["Ga", 0.8333, 0.1667, 0.2151], ["N", 0.1667, 0.6667, 0.2283], ["N", 0.3333, 1.0, 0.2283], ["N", 0.1667, 0.1667, 0.2283], ["N", 0.3333, 0.5, 0.2283], ["N", 0.5, 0.8333, 0.2283], ["N", 0.5, 0.3333, 0.2283], ["N", 0.6667, 0.6667, 0.2283], ["N", 0.8333, 1.0, 0.2283], ["N", 0.6667, 0.1667, 0.2283], ["N", 0.8333, 0.5, 0.2283], ["N", 0.0, 0.8333, 0.2283], ["N", 1.0, 0.3333, 0.2283], ["H", 0.3333, 1.0, 0.2495], ["H", 0.1667, 0.1667, 0.2495], ["H", 0.3333, 0.5, 0.2495], ["H", 0.5, 0.8333, 0.2495], ["H", 0.6667, 0.6667, 0.2495], ["H", 0.6667, 0.1667, 0.2495], ["H", 0.8333, 0.5, 0.2495], ["H", 0.0, 0.8333, 0.2495], ["H", 1.0, 0.3333, 0.2495], ["Y", 0.3079, 0.8294, 0.6418], ["La", 0.7212, 0.334, 0.7945], ["O", 0.3421, 0.103, 0.8587], ["O", 0.5182, 0.0312, 0.962], ["O", 0.1795, 0.7906, 0.9029], ["O", 0.6624, 0.8171, 0.6222], ["La", 0.4175, 0.6087, 0.7785], ["O", 0.2608, 0.8263, 0.723], ["O", 0.6594, 0.8662, 0.9604], ["O", 0.4767, 0.1576, 0.7898], ["La", 0.7396, 0.6157, 0.7465], ["O", 0.6924, 0.349, 0.6194], ["O", 0.8536, 0.6779, 0.6202], ["La", 0.5029, 0.0166, 0.7534], ["O", 0.9018, 0.8646, 0.7508], ["Y", 0.5549, 0.3542, 0.9408], ["O", 0.3461, 0.2798, 0.6728], ["O", 0.3123, 0.5387, 0.6848], ["O", 0.632, 0.7305, 0.8009], ["La", 0.695, 0.0959, 0.6521], ["Y", 0.4898, 0.2844, 0.6396], ["O", 0.6925, 0.6448, 0.672], ["Y", 0.5499, 0.1629, 0.8695], ["Y", 0.3523, 0.2624, 0.7797], ["La", 0.4822, 0.3215, 0.7112], ["O", 0.2315, 0.3434, 0.9001], ["O", 0.7668, 0.5681, 0.7916], ["La", 0.1136, 0.928, 0.7227], ["O", 0.1308, 0.8188, 0.8314], ["O", 0.6683, 0.8701, 0.8577], ["O", 0.6272, 0.3144, 0.6779], ["O", 0.0938, 0.7722, 0.7746], ["O", 0.0598, 0.4599, 0.7089], ["Y", 0.1584, 0.6668, 0.8085], ["O", 0.0434, 0.9566, 0.6808], ["O", 0.4551, 0.8388, 0.6694], ["O", 0.8976, 0.591, 0.7212], ["O", 0.7141, 0.3313, 0.9634], ["La", 0.7322, 0.7426, 0.9342], ["O", 0.9822, 0.9922, 0.9586], ["O", 0.6427, 0.2858, 0.9067], ["O", 0.7206, 0.1151, 0.7839], ["O", 0.0456, 0.2745, 0.8486], ["La", 0.3612, 0.8399, 0.935], ["La", 0.83, 0.5278, 0.655], ["O", 0.4804, 0.4756, 0.747], ["La", 0.7123, 0.1458, 0.9323], ["O", 0.5533, 0.8202, 0.7422], ["La", 0.9738, 0.8623, 0.7998], ["Y", 0.3893, 0.7368, 0.7099], ["O", 0.3145, 0.6415, 0.9619], ["O", 0.8889, 0.3451, 0.6651], ["O", 0.2685, 0.5896, 0.7447], ["Y", 0.3388, 0.9971, 0.8187], ["Y", 0.8887, 0.0584, 0.8648], ["O", 0.3478, 0.2068, 0.9575], ["La", 0.1895, 0.3684, 0.7252], ["La", 0.1307, 0.4779, 0.8797], ["O", 0.6522, 0.0865, 0.7161], ["Y", 0.1126, 0.4743, 0.6593], ["O", 0.2621, 0.6351, 0.8457], ["La", 0.7876, 0.9785, 0.7234], ["La", 0.9886, 0.2356, 0.7902], ["O", 0.8397, 0.1469, 0.6184], ["La", 0.4886, 0.6249, 0.6497], ["Y", 0.0857, 0.6207, 0.7428], ["O", 0.0913, 0.6506, 0.6517], ["O", 0.8478, 0.6881, 0.8511], ["Y", 0.8416, 0.8441, 0.6501], ["O", 0.8373, 0.6504, 0.9618], ["O", 0.9977, 0.4626, 0.7867], ["O", 0.4934, 0.464, 0.6193], ["O", 0.3238, 0.6701, 0.62], ["O", 0.1662, 0.8021, 0.9627], ["O", 0.5368, 0.9905, 0.8998], ["Y", 0.7695, 0.5101, 0.8841], ["O", 0.2134, 0.3513, 0.7745], ["O", 0.3633, 0.6551, 0.904], ["Y", 0.0852, 0.1505, 0.9268], ["O", 0.9607, 0.198, 0.7396], ["O", 0.804, 0.9912, 0.6759], ["O", 0.8925, 0.1303, 0.9087], ["O", 0.482, 0.0154, 0.6205], ["Y", 0.4595, 0.8101, 0.8695], ["Y", 0.6527, 0.9309, 0.8127], ["O", 0.6717, 0.3713, 0.846], ["O", 0.1939, 0.0936, 0.8071], ["O", 0.154, 0.3286, 0.9582], ["O", 0.6579, 0.3358, 0.7471], ["O", 0.6047, 0.5215, 0.909], ["O", 0.2984, 0.1478, 0.7379], ["O", 0.1558, 0.3549, 0.6236], ["O", 0.4318, 0.4131, 0.8174], ["O", 0.5207, 0.5226, 0.9614], ["O", 0.2995, 0.1394, 0.619], ["La", 0.2525, 0.2498, 0.8517], ["O", 0.9494, 0.4951, 0.9016], ["Y", 0.3445, 0.4979, 0.935], ["Y", 0.007, 0.6641, 0.9333], ["Y", 0.6532, 0.5791, 0.8268], ["O", 0.9003, 0.7305, 0.9064], ["O", 0.3813, 0.8253, 0.7945], ["O", 0.5238, 0.0013, 0.84], ["Y", 0.0608, 0.8407, 0.8737], ["La", 0.1321, 0.1538, 0.6485], ["La", 0.817, 0.3246, 0.713], ["O", 0.9961, 0.9818, 0.6186], ["O", 0.8814, 0.0186, 0.8173], ["O", 0.0613, 0.0393, 0.8797]]}, "definitions": "The barrier for holes is the channel's valence edge less the insulator's, and that for electrons is the insulator's conduction edge less the channel's. By our own rule, the glass's valence edge passes over one filled level for every 20 anions, which in oxides usually puts it 0.2 to 0.7 eV under the highest, and with nitrogen can put it further. Its conduction edge passes over up to as many empty levels that are spread over fewer than ten atoms.", "notes_on_the_results": {"known_limit": "Against 12 measured cases on GaN and SiC, ten of this method's conduction edges were within about 0.8 eV, as often high as low. MgO's was about 3 eV too low, and that of an oxide of Al and Ti 1.5 eV too high. So a change in the barrier for electrons between insulators was no better than predicting none. "}, "run_times": ["r²SCAN and HSE06 on the channel's crystal (4 atoms): 11 s on 16 vCPUs (Intel Xeon).", "melt, quench and vibrations of the glass with PET-MAD, 6 runs (95 atoms): 1,310 to 1,797 s each on 4 vCPUs (AMD EPYC).", "r²SCAN relaxation of the glass in the DFT code, 6 runs (95 atoms): 314 to 618 s each on 16 vCPUs (AMD EPYC, Intel Xeon).", "levels of the glass in the DFT code, once with HSE06 and twice with dielectric-dependent PBE0, 6 runs (95 atoms): 247 to 301 s each on 16 vCPUs (AMD EPYC).", "melt and quench of the insulator on the channel with PET-MAD, 10 runs (277 atoms): 703 to 1,420 s each on 16 vCPUs (AMD EPYC, Intel Xeon).", "r²SCAN relaxation of the stack in the DFT code, 10 runs (367 atoms): 525 to 2,185 s each on 16 vCPUs (AMD EPYC, Intel Xeon)."]}